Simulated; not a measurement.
{"formula": "BaLa2In2O7", "space_group": "P4_2/mnm", "property": "phonon spectrum", "method": {"name": "harmonic phonons by finite displacements in r²SCAN", "program": "The DFT code for the forces and phonopy 4.13 for the interpolation, with our own scripts for the force constants and sums", "known_error": "In our tests of r²SCAN on insulators without moments, the highest optical frequency at Γ, without any longitudinal shift, was typically 1.3% from the measured one (91 crystals) and the entropy at 298 K 1.2% (62), with nine in ten within about 6 and 4%, but one soft polar mode was 30% too low."}, "notes": ["The force constants are from frozen waves at 6 distinct wavevectors, on a superlattice that is at least 11 Å across.", "The LO–TO splitting is from Born charges and ε∞ found by perturbation theory with r²SCAN.", "The sums over the modes are given whether or not the crystal survives to each temperature, and leave out anharmonicity and thermal expansion.", "An instability between the calculated wavevectors could be missed, as could a weak one to a uniform strain.", "The Debye temperature is that of a Debye spectrum with the same mean frequency, and can lie far from the usual one, which rests on the sound waves.", "The dispersion's lines are in the reciprocal axes of the conventional cell, and run from Γ up to the wave that doubles the primitive cell. A point with * is interpolated, which is least sure for the lowest branches, and can make a real mode imaginary. At ζ = 0 the longitudinal modes have their shift for that direction. Only the lowest and the highest modes are listed, and … stands for the rest.", "The remaining notes are on the crystal's structure and ground state.", "The gap in r²SCAN is typically 20 to 30% too narrow, by our tests."], "structure": {"cell": {"a": 5.942, "c": 20.798}, "sites": [["Ba", "4f", 0.2421, 0.2421, 0], ["La", "8j", 0.2257, 0.2257, 0.1846], ["In", "8j", 0.2424, 0.2424, 0.3989], ["O", "4e", 0, 0, 0.0914], ["O", "4e", 0, 0, 0.3679], ["O", "4g", 0.2969, 0.7031, 0], ["O", "8h", 0, 0.5, 0.1131], ["O", "8j", 0.3136, 0.3136, 0.29]], "relaxed_in": "r²SCAN", "starting_structure": "a measured one from the Crystallography Open Database"}, "values": {"has_imaginary_modes": false, "highest_frequency_cm-1": 673, "optical_frequencies_at_gamma_cm-1": [45, 45, 45, 45, 63, 71, 71, 71, 72, 72, 79, 82, 82, 83, 85, 85, 92, 96, 102, 106, 111, 112, 112, 117, 119, 120, 120, 124, 124, 124, 124, 124, 128, 129, 129, 130, 136, 136, 139, 139, 139, 144, 144, 144, 146, 149, 149, 158, 162, 162, 166, 169, 170, 176, 178, 178, 197, 198, 200, 211, 211, 215, 217, 217, 217, 217, 223, 223, 226, 226, 231, 233, 233, 235, 235, 237, 237, 240, 247, 248, 248, 254, 255, 256, 256, 260, 260, 260, 260, 270, 272, 272, 276, 280, 280, 288, 290, 299, 302, 307, 315, 321, 328, 329, 339, 339, 349, 349, 355, 355, 411, 415, 421, 425, 429, 434, 434, 438, 438, 450, 450, 457, 457, 524, 528, 528, 545, 545, 547, 547, 599, 608, 608, 608, 608, 619, 632, 666, 666, 673, 673], "frequencies_at_zone_boundary_cm-1": {"Z": [23, 23, 24, 24, 42, 42, 61, 61, 62, 62, 67, 67, 74, 74, 84, 84, 84, 84, 92, 92, 103, 103, 114, 114, 115, 115, 116, 116, 116, 116, 124, 124, 127, 127, 127, 127, 130, 130, 133, 133, 135, 135, 141, 141, 141, 141, 142, 142, 150, 150, 162, 162, 168, 168, 172, 172, 178, 178, 183, 183, 197, 197, 211, 211, 217, 217, 218, 218, 224, 224, 225, 225, 226, 226, 235, 235, 237, 237, 237, 237, 248, 248, 249, 249, 254, 254, 258, 258, 260, 260, 260, 260, 273, 273, 279, 279, 280, 280, 298, 298, 302, 302, 319, 319, 329, 329, 342, 342, 345, 345, 355, 355, 412, 412, 418, 418, 427, 427, 434, 434, 437, 437, 451, 451, 455, 455, 528, 528, 545, 545, 547, 547, 599, 599, 608, 608, 608, 608, 632, 632, 666, 666, 673, 673], "X": [56, 56, 61, 61, 62, 62, 69, 69, 71, 71, 75, 75, 81, 81, 81, 81, 88, 88, 94, 94, 96, 96, 99, 99, 101, 101, 109, 109, 109, 109, 123, 123, 124, 124, 142, 142, 145, 145, 151, 151, 154, 154, 160, 160, 164, 164, 170, 170, 170, 170, 172, 172, 174, 174, 182, 182, 189, 189, 190, 190, 196, 196, 196, 196, 200, 200, 213, 213, 215, 215, 219, 219, 222, 222, 223, 223, 225, 225, 227, 227, 231, 231, 249, 249, 250, 250, 259, 259, 267, 267, 273, 273, 280, 280, 280, 280, 289, 289, 306, 306, 309, 309, 317, 317, 322, 322, 324, 324, 365, 365, 367, 367, 375, 375, 386, 386, 456, 456, 466, 466, 486, 486, 490, 490, 505, 505, 513, 513, 522, 522, 525, 525, 546, 546, 550, 550, 652, 652, 660, 660, 662, 662, 666, 666], "R": [56, 56, 61, 61, 62, 62, 67, 67, 75, 75, 75, 75, 78, 78, 82, 82, 90, 90, 92, 92, 97, 97, 99, 99, 101, 101, 108, 108, 111, 111, 119, 119, 128, 128, 143, 143, 145, 145, 149, 149, 156, 156, 159, 159, 164, 164, 169, 169, 171, 171, 172, 172, 178, 178, 181, 181, 183, 183, 191, 191, 195, 195, 197, 197, 201, 201, 212, 212, 217, 217, 219, 219, 222, 222, 223, 223, 224, 224, 229, 229, 230, 230, 248, 248, 252, 252, 257, 257, 269, 269, 271, 271, 280, 280, 283, 283, 286, 286, 306, 306, 310, 310, 317, 317, 323, 323, 324, 324, 363, 363, 369, 369, 375, 375, 385, 385, 458, 458, 464, 464, 486, 486, 490, 490, 506, 506, 512, 512, 522, 522, 525, 525, 546, 546, 550, 550, 652, 652, 660, 660, 662, 662, 666, 666], "M": [57, 57, 61, 61, 66, 66, 76, 76, 77, 77, 79, 79, 81, 81, 85, 85, 86, 86, 93, 93, 96, 96, 97, 97, 97, 97, 109, 109, 112, 112, 113, 113, 123, 123, 129, 129, 132, 132, 133, 133, 137, 137, 142, 142, 158, 158, 161, 161, 176, 176, 180, 180, 182, 182, 188, 188, 190, 190, 203, 203, 204, 204, 218, 218, 222, 222, 223, 223, 228, 228, 230, 230, 230, 230, 234, 234, 245, 245, 245, 245, 246, 246, 260, 260, 262, 262, 263, 263, 265, 265, 270, 270, 272, 272, 278, 278, 284, 284, 287, 287, 303, 303, 304, 304, 339, 339, 344, 344, 346, 346, 349, 349, 380, 380, 385, 385, 467, 467, 477, 477, 480, 480, 485, 485, 506, 506, 534, 534, 542, 542, 547, 547, 590, 590, 608, 608, 608, 608, 625, 625, 644, 644, 659, 659], "A": [57, 57, 63, 63, 64, 64, 76, 76, 77, 77, 79, 79, 81, 81, 85, 85, 86, 86, 94, 94, 96, 96, 97, 97, 100, 100, 106, 106, 109, 109, 115, 115, 125, 125, 128, 128, 132, 132, 132, 132, 136, 136, 142, 142, 157, 157, 168, 168, 169, 169, 181, 181, 183, 183, 188, 188, 190, 190, 201, 201, 204, 204, 220, 220, 222, 222, 222, 222, 228, 228, 230, 230, 231, 231, 236, 236, 242, 242, 245, 245, 246, 246, 260, 260, 262, 262, 263, 263, 265, 265, 271, 271, 271, 271, 282, 282, 284, 284, 285, 285, 303, 303, 304, 304, 339, 339, 342, 342, 346, 346, 350, 350, 380, 380, 385, 385, 470, 470, 473, 473, 481, 481, 484, 484, 507, 507, 534, 534, 542, 542, 547, 547, 590, 590, 608, 608, 608, 608, 625, 625, 644, 644, 659, 659]}, "dispersion_cm-1": {"(ζ, 0, 0)": {"ζ = 0": [0, 0, 0, 45, 45, 45, 45, 63, 71, 71, 71, 72, 74, 79, 82, 82, 83, 85, 85, 91, 97, "…", 632, 646, 666, 667, 673, 673], "ζ = 1/4*": [40, 41, 44, 55, 56, 60, 62, 66, 68, 73, 73, 76, 77, 80, 83, "…", 650, 663, 665, 671, 672], "ζ = 1/2": [56, 56, 61, 61, 62, 62, 69, 69, 71, 71, 75, 75, 81, 81, 81, 81, 88, 88, 94, 94, 96, 96, 99, 99, 101, 101, 109, 109, 109, 109, "…", 550, 550, 652, 652, 660, 660, 662, 662, 666, 666]}, "(ζ, ζ, 0)": {"ζ = 0": [0, 0, 0, 45, 45, 45, 45, 63, 71, 71, 71, 72, 74, 79, 82, 82, 83, 85, 85, 91, 97, "…", 632, 646, 666, 667, 673, 673], "ζ = 1/4*": [47, 55, 56, 56, 63, 63, 64, 68, 70, 73, 75, 79, 80, 84, 84, "…", 656, 658, 661, 665, 670], "ζ = 1/2": [57, 57, 61, 61, 66, 66, 76, 76, 77, 77, 79, 79, 81, 81, 85, 85, 86, 86, 93, 93, 96, 96, 97, 97, 97, 97, 109, 109, 112, 112, "…", 607, 607, 608, 608, 625, 625, 644, 644, 659, 659]}, "(0, 0, ζ)": {"ζ = 0": [0, 0, 0, 45, 45, 45, 45, 63, 71, 71, 71, 72, 72, 79, 82, 82, 83, 85, 85, 91, 97, 102, 106, "…", 608, 608, 632, 632, 666, 666, 673, 673], "ζ = 1/4*": [12, 12, 21, 35, 35, 54, 54, 62, 64, 68, 68, 70, 74, 74, 83, 83, 85, 85, 92, 92, 102, 102, "…", 608, 608, 632, 632, 666, 666, 673, 673], "ζ = 1/2": [23, 23, 24, 24, 42, 42, 61, 61, 62, 62, 67, 67, 74, 74, 84, 84, 84, 84, 92, 92, 103, 103, 114, 114, 115, 115, 116, 116, 116, 116, "…", 608, 608, 608, 608, 632, 632, 666, 666, 673, 673]}}, "density_of_states": {"bin_width_cm-1": 40, "percent_of_modes": [0, 9, 12, 10, 11, 12, 10, 7, 5, 3, 1, 4, 3, 5, 1, 1, 4]}, "mean_frequency_cm-1": 263, "mean_frequency_by_element_cm-1": {"Ba": 91, "La": 134, "In": 185, "O": 347}, "debye_temperature_of_the_mean_frequency_K": 505, "widest_gap_cm-1": 0, "zero_point_energy_meV_per_atom": 48.9, "vibrational_free_energy_meV_per_atom": {"50 K": 49, "100 K": 46, "200 K": 32, "298 K": 9, "600 K": -100, "1000 K": -303}, "vibrational_entropy_J_per_K_mol_atoms": {"50 K": 2.4, "100 K": 7.9, "200 K": 18.3, "298 K": 26.3, "600 K": 42.2, "1000 K": 54.6}, "isochoric_heat_capacity_J_per_K_mol_atoms": {"50 K": 4.9, "100 K": 11.4, "200 K": 18.3, "298 K": 21.2, "600 K": 23.9, "1000 K": 24.5}, "isochoric_specific_heat_at_298_K_J_per_g_K": 0.337, "mean_on_site_force_constant_N_per_m": {"Ba": 84, "La": 184, "In": 292, "O": 137}, "rms_displacement_along_one_axis_at_298_K_Å": {"Ba": 0.096, "La": 0.073, "In": 0.065, "O": 0.1}, "rms_displacement_along_one_axis_at_0_K_Å": {"Ba": 0.039, "La": 0.033, "In": 0.032, "O": 0.063}, "rms_displacement_by_axis_at_298_K_Å": {"Ba": {"c": 0.089, "perpendicular to c": 0.1}, "La": {"c": 0.067, "perpendicular to c": 0.075}, "In": {"c": 0.073, "perpendicular to c": 0.06}, "O": {"c": 0.101, "perpendicular to c": 0.099}}}, "ground_state": {"method": "r²SCAN", "program": "dft", "energy_above_hull_meV_per_atom": 0, "magnetic_order": "none"}, "notes_on_the_results": {"notes": ["The optical frequencies at Γ are without the shift of the longitudinal modes, which takes none above the highest.", "The zone's boundary is listed only where a wave doubles the cell. The softest mode there has 38% of its kinetic energy on La, 29% on In, 19% on Ba and 14% on O, and moves the atoms mostly perpendicular to c.", "The spectrum has no gap wider than 6 cm⁻¹."]}, "run_times": {"this_property": ["r²SCAN single point, 96 runs: from 32 s (48 atoms, 64 k-points) to 3.8 min (96 atoms, 32 k-points) on 16 vCPUs (AMD EPYC), summing to 3.9 h.", "r²SCAN DFPT permittivity and Born charges with their ground state (48 atoms, 16 k-points, further k-points of its own for the field's response): 76 s on 16 vCPUs (AMD EPYC).", "phonopy, phonon spectrum and thermal properties from given force constants (48 atoms): 13 s on 4 vCPUs (Intel Xeon).", "phonopy, phonon density of states from given force constants (48 atoms): 3 s on 4 vCPUs (Intel Xeon).", "phonopy, phonon dispersion from given force constants (48 atoms): 3 s on 4 vCPUs (Intel Xeon).", "Together these used 63 vCPU-hours."]}}